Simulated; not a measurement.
{"material": "amorphous SiO₂/largely crystalline HfO₂ with an oxide layer of 50% Ce and 50% W", "family": "dipole layers between amorphous silica and largely crystalline hafnia", "design": {"dopant": "Ce", "codopant": "W", "share": 50}, "added_cations_1e14_per_cm2": {"Ce": 3.63, "W": 3.63}, "method": "Learned potentials made this structure. NEP89 quenched the two films, and PET-MAD relaxed them, and then, with every mass set to 25 u, melted the middle of the stack at 5000 K, held it at 3200 K for 4.5 ps, cooled it to 1400 K in 9 ps and then to 100 K, and relaxed it. r²SCAN at 500 eV (PAW, Γ point, dipole correction) then relaxed it for up to 12 steps, towards 0.12 eV/Å. Atoms tagged 0 stayed where the potentials put them, and those tagged 2 moved as one body. The undoped stacks' and crystalline oxides' values were calculated beforehand in the DFT code, with the same PAW files. A threshold shift is the vacuum step of a blank, which is the same stack with a layer of HfO₂, less this stack's.", "check_against_measurements": "This method missed its check: for six elements, differences between mean shifts were 0.32 V off, where 0.25 was allowed and predicting no change gives 0.44. That supports a large change's direction, and not its size. The other quantities are unchecked. No measured shift was compared for Ce. No measured shift was compared for W.", "limits": "There is no silicon channel, gate metal or fixed charge, and the layer was put at the interface by hand. The potentials have no explicit long-range electrostatics. PET-MAD's energies favour large dipoles more than r²SCAN's do, so it probably exaggerates differences between layers. The slab's free faces can set its gap. The melt's height is fixed by an assumed volume for each oxide, which the added thickness mostly repeats.", "note": "This is one small glass. Its step scatters from glass to glass by 0.6 to 1.2 V, depending on the layer, so only the mean of many is a prediction. A state's shares are as the DFT code divides it among the atoms, and another division would give other shares.", "zero_of_the_shifts": "The blank only adds HfO₂ to HfO₂, which should shift nothing, yet its vacuum step lies 0.26 ± 0.05 V from that of the stack with no layer, for an unknown cause. So the zero of these shifts is unsure by about that much, and those from the blank were mostly more negative than the measured ones.", "threshold_shift_of_all_cells_V": {"mean": -0.465, "standard_error": 0.059, "cells": 124, "mean_from_the_stack_with_no_layer": -0.196}, "r2SCAN": {"vacuum_step_hafnia_less_silica_eV": -1.135, "slab_gap_eV": 1.359, "highest_filled_state_shares": {"O": 0.95, "Si": 0.0, "Hf": 0.05, "Ce": 0.0, "W": 0.0}, "lowest_empty_state_shares": {"O": 0.04, "Si": 0.0, "Hf": 0.0, "Ce": 0.96, "W": 0.0}, "threshold_shift_V": 0.338, "largest_force_left_eV_per_angstrom": 0.11, "dopants": {"Ce": {"effective_coordination_number": 5.46, "oxygen_bond_angstrom": 2.242, "share_of_its_oxygens_on_Si": 0.38, "share_of_its_oxygens_on_Hf": 0.25}, "W": {"effective_coordination_number": 4.44, "oxygen_bond_angstrom": 1.827, "share_of_its_oxygens_on_Si": 0.11, "share_of_its_oxygens_on_Hf": 0.5}}, "Si_O_Si_bridges": 44, "oxygens_on_one_Si": 8, "O_O_bonds": 0}, "structure_from_the_learned_potentials": {"cell_angstrom": [10.5, 10.5, 30.0], "elements": "O Si O O Si O O O Si O O O Si Si O O Si O O Si Si Si O O O O O O O Si Si O O Si O Si Si O Si O O O O O O O Si O O Si O Si O Si O Si O O O Si O O O Si O O Si Si O O O O O O Hf O O Hf O Hf O Hf O O Hf O O O O O O Hf O O Hf Hf O O Hf O Hf O O O O O O Hf Hf Hf O Hf O Hf Hf O Hf O O O O Hf O O O Hf Hf O O Hf O O O Hf O O Hf O O O Hf O O O O O O Ce O O O W O O Ce W O O Ce O O W O O O Ce W O O O O O", "tags": "1110100111100111100000000110110111001101000010001111101001101001000010112221222212112121221121211111221121111122211211221122122112221211122212211111111111111111111111111111", "positions_angstrom": [[10.425, 8.509, 12.552], [8.611, 0.201, 11.609], [5.944, 6.139, 9.155], [5.727, 4.44, 7.31], [3.638, 9.523, 10.691], [9.86, 3.636, 5.91], [4.069, 10.345, 7.648], [7.629, 7.67, 10.416], [0.475, 1.954, 11.71], [8.294, 7.05, 12.917], [0.205, 8.159, 16.906], [3.89, 1.062, 5.306], [5.192, 7.603, 6.094], [7.222, 2.113, 9.631], [0.818, 4.8, 9.99], [3.171, 5.851, 9.232], [1.549, 6.089, 9.321], [2.062, 2.992, 5.659], [9.553, 6.292, 6.068], [6.739, 4.906, 8.467], [4.602, 10.347, 6.103], [10.162, 10.208, 6.536], [0.714, 2.523, 7.846], [4.682, 3.587, 5.222], [3.867, 2.398, 7.565], [8.086, 9.716, 12.804], [0.459, 2.73, 17.634], [0.279, 1.008, 5.738], [8.76, 2.079, 8.992], [8.45, 8.629, 9.39], [3.622, 2.554, 5.945], [1.122, 7.242, 10.398], [3.88, 4.06, 13.0], [8.982, 8.446, 13.312], [6.201, 0.14, 6.271], [4.479, 6.776, 8.938], [1.298, 8.152, 11.749], [0.725, 1.532, 10.175], [4.22, 1.172, 8.59], [3.656, 0.522, 9.965], [7.399, 4.626, 5.334], [4.439, 8.884, 5.396], [8.222, 4.952, 7.781], [5.248, 6.187, 5.299], [5.852, 1.47, 8.97], [1.017, 6.368, 7.775], [5.783, 4.693, 5.717], [9.318, 7.638, 8.404], [0.503, 5.602, 12.609], [10.355, 4.856, 11.323], [9.06, 8.354, 14.933], [2.774, 2.982, 13.449], [9.926, 0.878, 12.299], [8.778, 4.847, 6.234], [7.51, 1.29, 11.057], [7.301, 9.563, 6.774], [8.658, 9.953, 5.995], [10.146, 3.327, 11.774], [1.941, 2.076, 12.395], [10.303, 7.266, 7.159], [6.865, 3.721, 9.602], [10.142, 0.188, 8.09], [4.367, 7.405, 7.464], [7.757, 6.452, 11.504], [7.586, 9.566, 8.376], [0.325, 8.695, 6.506], [10.347, 1.604, 8.857], [0.586, 2.57, 6.231], [8.92, 5.478, 10.924], [6.732, 8.081, 6.371], [9.118, 9.743, 10.379], [4.204, 8.168, 9.891], [8.792, 9.498, 22.764], [5.292, 6.775, 22.963], [1.793, 8.249, 24.349], [1.961, 4.652, 19.192], [3.534, 1.853, 24.773], [0.039, 0.413, 23.243], [5.286, 4.246, 22.766], [0.039, 5.662, 23.25], [3.707, 2.877, 20.744], [5.294, 8.248, 24.353], [1.762, 1.633, 19.774], [5.165, 5.217, 18.81], [7.04, 0.411, 23.25], [3.473, 5.45, 21.157], [7.038, 1.851, 24.778], [1.527, 0.039, 16.234], [0.042, 9.544, 24.716], [1.79, 6.774, 22.961], [7.129, 8.27, 20.713], [8.693, 4.216, 20.328], [1.789, 1.525, 22.957], [6.092, 2.384, 16.109], [8.786, 2.998, 24.354], [1.892, 6.641, 20.403], [8.806, 7.964, 18.816], [5.234, 7.835, 18.982], [7.005, 1.382, 19.709], [7.007, 3.057, 20.896], [1.787, 2.997, 24.35], [7.046, 9.544, 24.726], [3.205, 8.21, 20.847], [3.584, 6.386, 14.804], [3.542, 7.105, 24.773], [8.607, 0.163, 19.429], [10.33, 5.142, 16.082], [5.242, 4.201, 20.643], [10.226, 1.417, 19.203], [6.998, 6.926, 19.171], [0.039, 1.85, 24.774], [3.54, 5.662, 23.248], [8.791, 6.775, 22.962], [1.795, 9.748, 20.545], [1.703, 3.545, 20.814], [8.789, 1.528, 22.96], [6.337, 4.034, 17.574], [2.195, 7.299, 18.532], [3.544, 9.547, 24.724], [0.044, 7.102, 24.777], [10.258, 2.877, 20.652], [9.078, 9.091, 20.598], [5.298, 9.495, 22.768], [5.29, 1.524, 22.964], [7.036, 5.588, 20.956], [8.793, 8.248, 24.35], [7.039, 5.66, 23.251], [0.302, 5.387, 21.158], [0.456, 8.133, 20.712], [3.539, 0.411, 23.247], [7.03, 4.293, 24.727], [1.796, 9.496, 22.763], [5.542, 5.11, 16.162], [5.286, 2.999, 24.352], [6.803, 0.216, 21.254], [10.492, 0.182, 21.139], [5.178, 9.177, 20.601], [8.781, 4.247, 22.769], [7.044, 7.101, 24.778], [1.787, 4.246, 22.767], [3.768, 1.372, 19.309], [0.032, 4.293, 24.723], [3.535, 4.296, 24.724], [5.424, 0.155, 19.156], [8.469, 2.619, 18.846], [8.311, 10.004, 16.94], [2.277, 7.613, 12.948], [5.384, 5.492, 13.815], [10.02, 5.12, 18.77], [3.693, 1.856, 14.315], [6.428, 5.647, 11.947], [4.6, 1.441, 15.828], [4.394, 9.585, 12.133], [3.57, 1.751, 17.23], [3.99, 8.655, 14.002], [8.769, 8.372, 16.823], [2.264, 5.166, 16.749], [7.276, 7.363, 16.971], [1.443, 5.756, 14.506], [5.659, 7.576, 13.863], [1.727, 3.671, 14.444], [0.659, 4.504, 17.568], [7.685, 5.043, 18.562], [3.635, 0.205, 21.09], [2.045, 9.435, 11.093], [3.895, 6.553, 17.353], [1.694, 9.255, 17.349], [5.014, 10.268, 15.647], [2.908, 9.97, 18.68], [0.5, 9.981, 18.762], [5.47, 2.702, 18.896], [3.071, 8.416, 16.353]]}, "structure_after_r2SCAN": {"cell_angstrom": [10.5, 10.5, 30.0], "elements": "O Si O O Si O O O Si O O O Si Si O O Si O O Si Si Si O O O O O O O Si Si O O Si O Si Si O Si O O O O O O O Si O O Si O Si O Si O Si O O O Si O O O Si O O Si Si O O O O O O Hf O O Hf O Hf O Hf O O Hf O O O O O O Hf O O Hf Hf O O Hf O Hf O O O O O O Hf Hf Hf O Hf O Hf Hf O Hf O O O O Hf O O O Hf Hf O O Hf O O O Hf O O Hf O O O Hf O O O O O O Ce O O O W O O Ce W O O Ce O O W O O O Ce W O O O O O", "tags": "1110100111100111100000000110110111001101000010001111101001101001000010112221222212112121221121211111221121111122211211221122122112221211122212211111111111111111111111111111", "positions_angstrom": [[10.444, 8.478, 12.393], [8.634, 0.196, 11.599], [5.953, 6.151, 9.144], [5.727, 4.44, 7.31], [3.626, 9.553, 10.625], [9.86, 3.636, 5.91], [4.069, 10.345, 7.648], [7.643, 7.684, 10.394], [0.478, 1.955, 11.704], [8.336, 6.998, 12.85], [0.57, 8.396, 16.646], [3.89, 1.062, 5.306], [5.192, 7.603, 6.094], [7.225, 2.107, 9.631], [0.866, 4.749, 9.936], [3.203, 5.812, 9.212], [1.584, 6.05, 9.282], [2.062, 2.992, 5.659], [9.553, 6.292, 6.068], [6.739, 4.906, 8.467], [4.602, 10.347, 6.103], [10.162, 10.208, 6.536], [0.714, 2.523, 7.846], [4.682, 3.587, 5.222], [3.867, 2.398, 7.565], [8.121, 9.676, 12.766], [0.814, 2.932, 17.412], [0.279, 1.008, 5.738], [8.762, 2.079, 8.993], [8.466, 8.644, 9.376], [3.622, 2.554, 5.945], [1.182, 7.214, 10.337], [3.456, 4.48, 12.88], [9.043, 8.398, 13.202], [6.201, 0.14, 6.271], [4.479, 6.776, 8.938], [1.343, 8.141, 11.664], [0.722, 1.517, 10.176], [4.22, 1.172, 8.59], [3.603, 0.565, 9.942], [7.399, 4.626, 5.334], [4.439, 8.884, 5.396], [8.222, 4.952, 7.781], [5.248, 6.187, 5.299], [5.85, 1.456, 8.986], [1.017, 6.368, 7.775], [5.783, 4.693, 5.717], [9.318, 7.638, 8.404], [0.535, 5.612, 12.501], [10.383, 4.838, 11.243], [9.289, 8.301, 14.789], [2.733, 3.116, 13.384], [9.939, 0.879, 12.31], [8.778, 4.847, 6.234], [7.526, 1.294, 11.066], [7.301, 9.563, 6.774], [8.658, 9.953, 5.995], [10.14, 3.326, 11.739], [1.956, 2.113, 12.374], [10.303, 7.266, 7.159], [6.857, 3.712, 9.598], [10.142, 0.188, 8.09], [4.367, 7.405, 7.464], [7.812, 6.434, 11.423], [7.586, 9.566, 8.376], [0.325, 8.695, 6.506], [10.347, 1.604, 8.857], [0.586, 2.57, 6.231], [8.97, 5.484, 10.806], [6.732, 8.081, 6.371], [9.137, 9.764, 10.353], [4.198, 8.17, 9.884], [9.201, 9.729, 22.509], [5.701, 7.006, 22.708], [2.202, 8.48, 24.094], [2.341, 4.905, 18.936], [3.943, 2.084, 24.518], [0.448, 0.644, 22.988], [5.694, 4.476, 22.511], [0.448, 5.892, 22.995], [4.135, 3.084, 20.456], [5.703, 8.479, 24.098], [2.183, 1.863, 19.52], [5.549, 5.414, 18.554], [7.449, 0.642, 22.995], [3.857, 5.654, 20.893], [7.447, 2.082, 24.523], [2.023, 0.116, 15.859], [0.451, 9.775, 24.461], [2.199, 7.005, 22.706], [7.498, 8.475, 20.472], [9.075, 4.383, 20.11], [2.198, 1.756, 22.702], [6.469, 2.602, 15.788], [9.195, 3.228, 24.099], [2.248, 6.877, 20.172], [9.196, 8.125, 18.619], [5.581, 7.995, 18.79], [7.418, 1.564, 19.443], [7.379, 3.24, 20.64], [2.196, 3.228, 24.095], [7.454, 9.775, 24.471], [3.579, 8.431, 20.592], [3.78, 6.594, 14.696], [3.951, 7.336, 24.518], [9.027, 0.342, 19.155], [10.602, 5.367, 15.935], [5.644, 4.405, 20.398], [10.64, 1.636, 19.0], [7.353, 7.096, 18.957], [0.448, 2.081, 24.519], [3.949, 5.893, 22.993], [9.2, 7.006, 22.707], [2.201, 9.984, 20.304], [2.138, 3.775, 20.567], [9.198, 1.759, 22.706], [6.697, 4.232, 17.296], [2.502, 7.548, 18.278], [3.953, 9.778, 24.469], [0.452, 7.333, 24.522], [10.691, 3.112, 20.448], [9.437, 9.315, 20.377], [5.706, 9.726, 22.513], [5.699, 1.755, 22.709], [7.429, 5.789, 20.724], [9.202, 8.479, 24.096], [7.448, 5.891, 22.996], [0.734, 5.631, 20.93], [0.832, 8.384, 20.455], [3.948, 0.642, 22.992], [7.439, 4.524, 24.472], [2.205, 9.727, 22.508], [5.778, 5.273, 15.906], [5.695, 3.23, 24.097], [7.261, 0.423, 20.996], [10.89, 0.412, 20.875], [5.558, 9.372, 20.355], [9.19, 4.478, 22.514], [7.453, 7.332, 24.523], [2.196, 4.477, 22.512], [4.177, 1.568, 19.021], [0.441, 4.524, 24.468], [3.944, 4.527, 24.469], [5.832, 0.338, 18.914], [8.91, 2.804, 18.655], [8.604, 10.103, 16.694], [2.336, 7.659, 12.869], [5.396, 5.578, 13.631], [10.375, 5.321, 18.605], [4.033, 2.261, 14.024], [6.491, 5.587, 11.809], [4.967, 1.686, 15.485], [4.417, 9.708, 12.037], [3.982, 1.931, 16.925], [4.109, 8.784, 13.9], [9.106, 8.485, 16.662], [2.567, 5.328, 16.506], [7.597, 7.468, 16.828], [1.669, 5.773, 14.29], [5.74, 7.63, 13.551], [1.706, 3.609, 14.501], [0.988, 4.704, 17.378], [8.031, 5.181, 18.339], [4.045, 0.426, 20.829], [2.044, 9.446, 11.018], [4.212, 6.696, 17.152], [2.08, 9.441, 17.12], [5.332, 10.511, 15.199], [3.314, 10.191, 18.428], [0.927, 10.238, 18.458], [5.892, 2.884, 18.586], [3.567, 8.608, 16.225]]}, "run_times": ["melt and quench of 2 cells with the learned potential PET-MAD, 64 runs (172 atoms): 3,196 to 5,453 s each on 4 vCPUs (AMD EPYC).", "r²SCAN relaxation, 128 runs (172 atoms): 432 to 8,788 s each on 16 vCPUs (AMD EPYC, Intel Xeon).", "HSE06 single point, 4 runs (172 atoms): 599 to 1,943 s each on 16 vCPUs (AMD EPYC, Intel Xeon)."]}